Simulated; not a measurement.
{"formula": "GaSb", "space_group": "F-43m", "property": "point defect", "of": {"defect": "Sb vacancy"}, "method": {"name": "r²SCAN+rVV10 supercell at one k-point, searched from several starting structures in PBEsol, corrected for its size, and set against HSE06's band edges, with the energies of the states that are stable or nearly so from a larger supercell of 128 atoms", "program": "VASP 6.6.1, with our DFT code for the band edges and the permittivity, and pydefect 0.10.1 for the correction", "known_error": "Seven anion vacancies' levels were 0.6 eV from measured ones on average; formation energies were 0.5 eV off for Schottky and Frenkel pairs, nearly all in halides, and a like calculation of neutral oxygen vacancies was 0.8 eV off; those tests had no larger supercell."}, "notes": ["Charges from +3 to −3 were calculated, in a supercell of 54 atoms whose images lie 12.9 Å apart. There, at one mean-value k-point, away from Γ, VASP relaxed 19 defect structures with PBEsol, and then, with r²SCAN+rVV10, the best at each charge that the defect held. A relaxation stops, often at its first step in the second functional, once it is predicted to gain under 4 meV more in the first or 8 meV in the second, and that gain is counted. One that runs out of steps may have up to 50 meV left. The size correction (after Kumagai and Oba) uses a static permittivity of 16.2. Across a direct gap of only 0.52 eV that permittivity may be too large, and so the correction too small.", "The remaining notes are on the crystal's structure and ground state.", "Without spin–orbit coupling, a narrow gap in r²SCAN+rVV10 of a compound of Sb, Te, Hg or Tl can be too wide as well as too narrow.", "With spin–orbit coupling a gap in r²SCAN+rVV10 is usually too narrow, so it needn't be nearer the real one than the gap without."], "caution": "Some of these results are doubtful; see the notes after them.", "structure": {"cell": {"a": 6.104}, "sites": [["Ga", "4a", 0, 0, 0], ["Sb", "4c", 0.25, 0.25, 0.25]], "relaxed_in": "r²SCAN+rVV10", "starting_structure": "a calculated one from the Materials Project"}, "values": {"host_band_gap_eV": 0.87, "stable_charges": [1, -1, -2, -3], "further_charges_may_be_stable": true, "transition_levels": [{"charges": "+1/-1", "above_valence_band_eV": 0.26, "below_conduction_band_eV": 0.61}, {"charges": "-1/-2", "above_valence_band_eV": 0.66, "below_conduction_band_eV": 0.21}, {"charges": "-2/-3", "above_valence_band_eV": 0.74, "below_conduction_band_eV": 0.14}], "formation_energy_with_fermi_level_at_valence_band_top_eV": {"+1": 2.65, "-1": 3.17, "-2": 3.83, "-3": 4.57}, "formation_energy_with_fermi_level_in_mid_gap_eV": 2.74, "growth_for_these_energies": {"favours_the_defect": "most", "chemical_potentials_from_elements_at_0_K_eV": {"Sb": -0.41}, "in_equilibrium_with": ["elemental Ga"]}, "opposite_growth": {"chemical_potentials_from_elements_at_0_K_eV": {"Sb": 0.0}, "in_equilibrium_with": ["elemental Sb"], "adds_to_formation_energy_eV": 0.41}, "unpaired_electrons": {"+1": 0, "-1": 0, "-2": 1, "-3": 0}}, "ground_state": {"method": "r²SCAN+rVV10", "program": "our DFT code", "energy_above_hull_meV_per_atom": 0, "magnetic_order": "none"}, "notes_on_the_results": {"notes": ["Aligned by the mean electrostatic potential, HSE06's valence-band top lies 0.14 eV below r²SCAN+rVV10's, and its conduction-band bottom 0.23 eV above r²SCAN+rVV10's, whose gap is 0.50 eV with the supercell's settings. These values leave out spin–orbit coupling, which narrows the ground state's gap by 0.22 eV. Unless it is said below, a deep level stays put while those edges move, so its depth changes by that edge's shift.", "With r²SCAN+rVV10, VASP also relaxed the states that are stable or nearly so in a larger supercell, of 128 atoms whose images lie 17.3 Å apart, and corrected them likewise. That changed their energies by +0.08 eV at +1, +0.43 eV at −1, +0.19 eV at −2 and +0.16 eV at −3. The results include those changes, while the structures, the relaxation that follows a capture and any other state's energy are the first cell's. Counting from the valence-band top, the first cell alone gave (+1/−1) at 0.08 eV; (−1/−3) at 0.83 eV. A still larger cell might move (+1/−1) and the formation energy by up to as much again, either way.", "The level (+1/−1) takes more than one electron at once (negative U), and there the charge 0 lies 0.24 eV higher by a hydrogen-like estimate. At a charge of −2 and −3 the hole has a wide orbital made of the band's own states, so that hole's energy is counted from the valence-band top, and moves with it from r²SCAN to HSE06.", "At a charge of +1, its 4 nearest Ga (at first 2.64 Å away) move by up to 0.4 Å outwards and 0.4 Å inwards. At a charge of −1, its 4 nearest Ga (at first 2.64 Å away) move by up to 0.2 Å outwards and 0.9 Å inwards. At a charge of −2, with one unpaired electron and 59% of the atoms' spin on four Ga and three Sb, one Ga atom nearby moves 1.0 Å towards the site, and then has 3 Ga at 2.74 to 3.25 Å and 3 Sb at 2.85 to 2.96 Å, while one other Ga atom moves 0.9 Å towards the site. At a charge of −3, its 4 nearest Ga (at first 2.64 Å away) move by 0.7 to 0.9 Å inwards.", "The following capture's numbers are only for information, and aren't settled, since a carrier has a wide orbital, which so small a cell confines. At a charge of −2 the defect can capture a hole from the valence-band top, which frees 0.66 eV. The atoms then move, by 7.9 amu^½ Å in mass-weighted distance, and give 0.39 eV to phonons, so the emission peaks at 0.27 eV. Of that relaxation, 0.03 eV is the correction for the cell's size, mostly for the ions' polarisation beyond it. The motion and its forces are only those within the cell. By the forces that set off that motion, the phonons' mean energy is 10 meV, and so the Huang–Rhys factor is 40. That makes the band 0.14 eV wide at half its height in the cold, and 0.34 eV at 300 K. The two states' parabolas cross 0.05 eV up, which is the classical barrier to capture without light. Any error in HSE06's gap passes into these energies.", "That near the conduction-band bottom, and at so high a charge, (−1/−2) and (−2/−3) may not lie in the gap at all, given the error of the correction for the cell's size.", "With the Fermi level at the conduction-band bottom, Ga on Sb's site and a distant vacancy of Ga together cost 1.6 eV less, so there this vacancy may turn into such a pair.", "The charge −2 is stable by only 0.04 eV, which is within this method's error, so it may not be stable at all. Only the nearest neighbours are listed, so longer bonds may be left out."]}, "run_times": {"this_property": ["Our DFT code, r²SCAN single point, 2 runs (2 atoms): 3 s (6×6×6 k-mesh) and 4 s (9×9×9 k-mesh) on 4 vCPUs (AMD EPYC).", "Our DFT code, r²SCAN single point with band energies, 3 runs (2 atoms, 7×7×7 k-mesh): from 3 s (bands at 9 k-points) to 5 s (bands at 83 k-points) on 4 vCPUs (AMD EPYC), summing to 12 s.", "Our DFT code, HSE06 single point with band energies (2 atoms, 7×7×7 k-mesh, bands at 3 k-points): 19 s on 16 vCPUs (AMD EPYC).", "Our DFT code, r²SCAN DFPT Γ-point phonons, permittivity and Born charges with their ground state (2 atoms, 9×9×9 k-mesh, 9×9×9 k-mesh for the density and further k-points of its own for the field's response): 13 s on 4 vCPUs (AMD EPYC).", "pydefect, finite-size charge corrections, 26 runs: 2 to 3 s each on 4 vCPUs (AMD EPYC), summing to 66 s.", "Its runs, timed or not, include those on the perfect crystal, and any on an element, but not those behind its hull of competing phases."]}}